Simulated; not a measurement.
{"formula": "Sn2P2S6", "space_group": "C2/m", "property": "refractive index and optical absorption", "method": {"name": "r²SCAN+rVV10 by independent particles, moved to HSE06's gap, without excitons, local fields, phonons or spin–orbit coupling", "program": "dft", "known_error": "In our tests on 54 crystals with direct gaps over 1.2 eV, it missed the refractive index measured below the gap by 3% on average, while Abbe numbers were about a quarter too high, and absorption near the edge was often only half the measured."}, "notes": ["Local fields would lower the index and the absorption most for light polarised perpendicular to its chains.", "The onsets share the error of HSE06's gap. In our tests on 150 semiconductors to which it gave 1 to 4 eV, HSE06 missed the measured gap by 0.3 eV on average, and was up to about 1 eV too narrow in ionic ones.", "Coordinates of k are in the reciprocal axes of the conventional cell.", "The remaining notes are on the crystal's structure and ground state.", "The gap in r²SCAN+rVV10 is typically 20 to 30% too narrow, by our tests."], "caution": "Some of these results are doubtful; see the notes after them.", "structure": {"cell": {"a": 6.133, "b": 12.763, "c": 6.839, "beta": 107.93}, "sites": [["Sn", "4g", 0, 0.158, 0], ["P", "4i", 0.4454, 0, 0.828], ["S", "4i", 0.2468, 0, 0.2398], ["S", "8j", 0.225, 0.3663, 0.2707]], "relaxed_in": "r²SCAN+rVV10", "starting_structure": "a calculated one from the Alexandria database"}, "values": {"refractive_index_at_long_wavelengths": 2.67, "electronic_permittivity": 7.16, "refractive_index_at_589_nm": 2.96, "refractive_index_at_589_nm_by_polarisation": {"nearly perpendicular to the ab plane": 2.63, "along b": 3.1, "at 8° from a": 3.13}, "birefringence_at_long_wavelengths": 0.376, "birefringence_at_589_nm": 0.5, "abbe_number": null, "onset_of_direct_absorption_at_1_per_μm_eV": 2.4, "onset_above_band_gap_eV": 0.76, "onset_of_direct_absorption_at_10_per_μm_eV": 2.93, "direct_absorption_at_589_nm_per_μm": 0.38, "efficiency_of_an_ideal_solar_cell_0.5_μm_thick_by_direct_absorption_percent": 12.3}, "measured": ["Measured on Sn2P2S6 (Pc): refractive index 2.8 (single crystal, at 1313 nm)."], "ground_state": {"method": "r²SCAN+rVV10", "program": "dft", "energy_above_hull_meV_per_atom": 76, "magnetic_order": "none"}, "notes_on_the_results": {"notes": ["Every transition is moved up by 0.43 eV, which makes the least direct gap 1.83 eV, as in HSE06. The band gap in HSE06 is 1.63 eV, and without phonons nothing is absorbed between the two.", "The transition across r²SCAN+rVV10's least direct gap, at a point near k = (0.14, 1, −0.01), is weak: its Kane energy 2|p|²/m is 0.12 eV, as a mean over polarisations. The first transition at that point whose mean Kane energy is 1 eV or more lies 1.17 eV higher.", "Direct absorption that is under 1 per μm, but can still matter in a thick piece, begins at the least direct gap of 1.83 eV.", "Some polarisation reaches 1 per μm at 2.36 eV, and at 2.55 eV all of them do, a spread of 0.19 eV. The first polarisation lies nearly perpendicular to the ab plane and the last at 3° from a, 86° apart.", "Up to 9 eV, the mean ε₂, smoothed by 0.1 eV, has peaks of 4.7 at 3.1 eV, 10 at 3.8 eV, 10 at 5.1 eV and 9.6 at 6.1 eV.", "Light of 589 nm lies above the direct gap, so the index there is the real part of a complex one, which we haven't tested and which can change fast with the wavelength. The mean index rises by 0.2869 from 656 to 486 nm, for an Abbe number of 6.8, which doesn't count, since the crystal absorbs at or near those wavelengths.", "Sunlight (AM1.5G) offers 24.5 mA/cm² above the band gap of 1.63 eV, of which a film 500 nm thick on a mirror, with no reflection at its front, absorbs 10.2 by direct transitions. With only the radiative loss of a perfect absorber with that gap, a film's efficiency would be 12.3%.", "The remaining notes are on the crystal's structure and ground state.", "The crystal lies 76 meV per atom above another structure of this formula, a measured one (COD 7222638) in space group Pc."]}, "run_times": {"this_property": ["HSE06 single point with band energies (10 atoms, 80 k-points, bands at 7 k-points): 16 s on 16 vCPUs (AMD EPYC).", "r²SCAN+rVV10 single point with independent-particle optics (10 atoms, 80 k-points, 84 bands, k·p interpolation between the k-points): 34 s on 4 vCPUs (Intel Xeon).", "r²SCAN+rVV10 single point with independent-particle optics (10 atoms, 80 k-points, 1 k-point for the optics, 16 empty bands): 26 s on 4 vCPUs (Intel Xeon).", "Together these used 8.3 vCPU-minutes."]}}